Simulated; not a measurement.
{"formula": "LaAg3P2S8", "space_group": "C2/c", "property": "point defect", "of": {"defect": "Zr on La's site"}, "method": {"name": "r²SCAN supercell at one k-point, searched from several starting structures in PBEsol, corrected for its size, and set against HSE06's band edges", "program": "VASP 6.6.1, with our DFT code for the band edges and the permittivity, and pydefect 0.10.1 for the correction"}, "notes": ["Charges from +1 to −3 were calculated, in a supercell of 56 atoms whose images lie 9.5 Å apart. There, at one mean-value k-point, away from Γ, VASP relaxed 19 defect structures with PBEsol, and then, with r²SCAN, the best at each charge that the defect held. A relaxation stops, often at its first step in the second functional, once it is predicted to gain under 4 meV more in the first or 8 meV in the second, and that gain is counted. One that runs out of steps may have up to 50 meV left. The size correction (after Kumagai and Oba) uses a static permittivity of 7.1 to 12.4 by axis.", "Only the nearest neighbours are listed, so longer bonds may be left out.", "The remaining notes are on the crystal's structure and ground state.", "r²SCAN puts Cu's and Ag's filled d levels too high, so such a compound's gap is typically 0.6 to 1.1 eV too narrow, and can close."], "caution": "Some of these results are doubtful; see the notes after them.", "structure": {"cell": {"a": 16.995, "b": 9.477, "c": 9.63, "beta": 123.26}, "sites": [["Ag", "4e", 0, 0.0688, 0.25], ["Ag", "8f", 0.1488, 0.1105, 0.7663], ["La", "4e", 0, 0.4631, 0.25], ["P", "8f", 0.1003, 0.2504, 0.0679], ["S", "8f", 0.0402, 0.3131, 0.5756], ["S", "8f", 0.1256, 0.0516, 0.0173], ["S", "8f", 0.1391, 0.2494, 0.3094], ["S", "8f", 0.172, 0.3988, 0.0269]], "relaxed_in": "r²SCAN", "starting_structure": "a guess, made by putting other elements into another crystal's structure, and relaxing or resizing it with learned potentials"}, "values": {"stable_charges": null, "transition_levels": null, "formation_energy_with_fermi_level_at_valence_band_top_eV": null, "formation_energy_with_fermi_level_in_mid_gap_eV": null}, "ground_state": {"method": "r²SCAN", "program": "our DFT code", "energy_above_hull_meV_per_atom": 12, "magnetic_order": "none"}, "notes_on_the_results": {"notes": ["The band edges are HSE06's, by our DFT code, 3.0 eV apart. Aligned by the mean electrostatic potential, HSE06's valence-band top lies 0.47 eV below r²SCAN's, and its conduction-band bottom 0.27 eV above r²SCAN's, whose gap is 2.30 eV with the supercell's settings. Unless it is said below, a deep level stays put while those edges move, so its depth changes by that edge's shift.", "The defect's levels aren't settled, since at a charge of −3 the whole cell rearranged. Started from the same rearrangement, the perfect supercell gains nothing that matters in PBEsol, so the rearrangement is the defect's own, and reaches too far for this cell.", "The study goes on without counting those runs of the defect, so none of the numbers below is settled. That leaves no calculated state at a charge of −3, though one there may be stable. It may lie far lower, so any formation energy below may be far too high, and any charge beyond those that were calculated is a guess. As the Fermi level rises through the gap, the defect's charge goes from +1 to 0, then −1, then −2. (+1/0) lies 1.69 eV above the valence-band top and 1.35 eV below the conduction-band bottom. (0/−1) lies 1.94 eV above the valence-band top and 1.10 eV below the conduction-band bottom. (−1/−2) lies 2.81 eV above the valence-band top and 0.23 eV below the conduction-band bottom. A missing state could only deepen the donor level.", "At a charge of +1, it has 8 S at 2.65 to 2.99 Å, where La had 8 S at 2.92 to 3.16 Å, and one Ag atom has moved 0.8 Å off its site. At a charge of 0, with one unpaired electron and 81% of the atoms' spin on one Zr, it has 8 S at 2.70 to 3.14 Å, where La had 8 S at 2.92 to 3.16 Å, and lies 0.3 Å off the site, and one Ag atom has moved 0.8 Å off its site. At a charge of −1, it has 7 S at 2.39 to 3.35 Å, where La had 8 S at 2.92 to 3.16 Å (of which 1 S is now 3.42 Å away), and lies 0.5 Å off the site, and one Ag atom has moved 1.0 Å off its site. At a charge of −2, with one unpaired electron and 71% of the atoms' spin on one Zr, it has 7 S at 2.45 to 3.20 Å, where La had 8 S at 2.92 to 3.16 Å (of which 1 S is now 3.81 Å away), and lies 0.6 Å off the site, and one Ag atom has moved 1.0 Å off its site.", "Formation energy, not settled: 1.03 eV with the Fermi level in mid-gap (−0.49 eV at the valence-band top and −0.13 eV at the conduction-band bottom), under the conditions of growth that favour the defect most, with chemical potentials, counted from the elements at 0 K, of −4.63 eV for Zr and −6.32 eV for La, in equilibrium with solid LaPS₄ from the Materials Project, solid ZrS₂ from the Materials Project and solid ZrP₂S₆ from the Materials Project. Where the energy is below zero, the defect would form until it had moved the Fermi level. These energies put the crystal 12 meV per atom above its competing phases of other formulas, which is within the functional's error, so it is taken as level with them, which narrows the chemical potentials' range or fixes them.", "At a charge of 0 the defect can capture a hole from the valence-band top, which frees 1.69 eV. Its luminescence isn't settled, since its levels aren't, so these numbers are only for information. The atoms then move, by 3.7 amu^½ Å in mass-weighted distance, and give 0.32 eV to phonons, so the emission peaks at 1.36 eV. Of that relaxation, 0.14 eV is the correction for the cell's size, mostly for the ions' polarisation beyond it. The motion and its forces are only those within the cell. By the forces that set off that motion, the phonons' mean energy is 30 meV, and so the Huang–Rhys factor is 11. That makes the band 0.23 eV wide at half its height in the cold, and 0.32 eV at 300 K. The two states' parabolas cross 1.4 eV up, which is the classical barrier to capture without light. Any error in HSE06's gap passes into these energies.", "At a charge of −3 at least one starting structure didn't settle, or rearranged the whole cell, and is left out. Where Zr has a partly filled d or f shell, its levels are less sure, since r²SCAN misplaces such a shell. Much of the conduction-band bottom lies on La, whose 4f levels r²SCAN misplaces, so the defect's levels are less sure than usual. That near the conduction-band bottom, and at so high a charge, (−1/−2) may not lie in the gap at all, given the error of the correction for the cell's size.", "These further numbers aren't settled. A state at a charge of −3 isn't counted, since the whole cell rearranged. If it is counted, then by r²SCAN's own states, at +1, 0, −1, −2 and −3, (−1/−3) lies 1.01 eV below the conduction-band bottom."], "on_the_method": {"known_error": "Twenty donors' levels were 0.15 eV from measured ones on average, but the seven deeper than 0.1 eV were 0.4 off and the worst 1.4; formation energies were 0.5 eV off for Schottky and Frenkel pairs, nearly all in halides, and a like calculation of neutral oxygen vacancies was 0.8 eV off."}}, "run_times": {"this_property": ["Our DFT code, r²SCAN single point (28 atoms, 16 k-points): 10 s on 4 vCPUs (AMD EPYC).", "Our DFT code, HSE06 single point with band energies (28 atoms, 16 k-points, bands at 4 k-points): 3.6 min on 32 vCPUs (Intel Xeon).", "Our DFT code, r²SCAN single point with band energies (28 atoms, 3×3×3 k-mesh, bands at 4 k-points): 15 s on 16 vCPUs (Intel Xeon).", "Our DFT code, r²SCAN DFPT Γ-point phonons, permittivity and Born charges with their ground state (28 atoms, 3×3×3 k-mesh, further k-points of its own for the field's response): 4.0 min on 16 vCPUs (Intel Xeon).", "pydefect, finite-size charge corrections, 22 runs: 2 to 3 s each on 4 vCPUs (AMD EPYC), summing to 49 s.", "Its runs, timed or not, include those on the perfect crystal, and any on an element, but not those behind its hull of competing phases."]}}